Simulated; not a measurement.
{"formula": "TaCrGe", "space_group": "Pnma", "property": "orbital make-up of the electronic states", "method": {"name": "r²SCAN, with Löwdin's projections of the states", "program": "our DFT code", "known_error": "In our tests on 61 crystals, our DFT code and VASP agreed within 0.05 eV on a centre and 1 point on a share nine times in ten, but another choice of orbitals often changes a share by 10 to 60% of itself, and typically moves a centre by 0.1 eV, or by 0.3 for an early metal's d and 0.7 for a metal's p."}, "notes": ["Our DFT code projects the states on free atoms' orbitals, made orthogonal by Löwdin's method, and our own script averages over energy, so counts and shares are approximate.", "A shell's centre is the mean energy of the middle 80% of its filled states, over all its element's atoms, and its marks are the means around their 10% and 90% points. Its count includes its share of the bonds, so a formally empty shell has one too.", "Energies are from the Fermi level, and states are counted down to −17 eV. A shell may have gaps between its marks, so its centre is a mean and needn't be a level. Weight in a distant band can pull a mark far out, and the centre too.", "Densities of states are of both spins, and are converged to about 5%, except beside narrow peaks and in dips. Those at the Fermi level are averaged over about 0.1 eV, so beside a steep edge they take in its tail.", "The rest of the states lies in shells that aren't named, such as most elements' outer s, or in no orbital, as between the atoms. Most metals' empty p shells aren't projected on, so their neighbours' counts and shares take in part of that weight.", "These states are calculated without spin–orbit coupling, which would split Ta 5d.", "The remaining notes are on the crystal's structure and ground state.", "r²SCAN can give a metal moments that are too large, or that the real one lacks, and can choose the wrong order.", "r²SCAN's large moments on Cr made several metals' volumes over 5% too large in our tests."], "structure": {"cell": {"a": 6.344, "b": 3.753, "c": 7.67}, "sites": [["Ta", "4c", 0.0353, 0.25, 0.1735], ["Cr", "4c", 0.1382, 0.25, 0.5553], ["Ge", "4c", 0.2568, 0.25, 0.864]], "relaxed_in": "r²SCAN", "starting_structure": "a calculated one from the Alexandria database"}, "values": {"filled_shells": {"Ta 5d": {"electrons_per_atom": 4.1, "centre_eV": -2.72, "lower_mark_eV": -6.5, "upper_mark_eV": -0.8}, "Cr 3d": {"electrons_per_atom": 5.1, "centre_eV": -2.32, "lower_mark_eV": -4.7, "upper_mark_eV": -0.8}, "Ge 4s": {"electrons_per_atom": 1.3, "centre_eV": -10.13, "lower_mark_eV": -11.2, "upper_mark_eV": -6.7}, "Ge 4p": {"electrons_per_atom": 3.1, "centre_eV": -4.12, "lower_mark_eV": -6.2, "upper_mark_eV": -1.9}}, "states_at_the_fermi_level_per_eV_per_atom": 0.2, "mean_states_per_eV_per_atom_in_ranges_from_the_fermi_level": {"−1.5 to 0 eV": 0.61, "−0.3 to 0 eV": 0.25, "0 to 0.3 eV": 0.38, "0 to 1.5 eV": 0.71}, "shares_at_the_fermi_level_percent": {"Cr 3d": 44, "Ta 5d": 44, "Ge 4p": 6, "Ge 4s": 1, "the rest": 5}, "states_at_the_fermi_level_per_eV_per_atom_of_its_element": {"Ta 5d": 0.26, "Cr 3d": 0.26, "Ge 4s": 0.005, "Ge 4p": 0.035}}, "ground_state": {"method": "r²SCAN", "program": "our DFT code", "energy_above_hull_meV_per_atom": 0, "magnetic_order": "antiferromagnetic"}, "notes_on_the_results": {"notes": ["Within 1.5 eV of the Fermi level the density of states, per eV and atom and averaged over about 0.1 eV, is highest (1.13) at +0.75 eV. Within 1.5 eV of the Fermi level it is lowest (0.19) at −0.05 eV."]}, "run_times": {"this_property": ["Our DFT code, r²SCAN single point with density of states (12 atoms, 300 k-points, 1,782-point k-mesh for the density of states, spin-polarised): 97 s on 16 vCPUs (AMD EPYC)."]}}